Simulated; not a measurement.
{"material": "amorphous Si₇₂B₂₈ oxide", "nominal_atomic_percent": {"B": 9.79, "O": 65.03, "Si": 25.17}, "how_its_cells_were_made": "The learned potential PET-MAD-S 1.6 cooled 6 melts of about 102 atoms (starting temperature 4400 to 4500 K) at 120 K/ps, with its pressure corrected to DFT's, to 45% of their starting temperature, and then to 300 K in a few ps. VASP, in r²SCAN+rVV10 without spin, then relaxed each glass's atoms and volume at 0 K. Springs kept the hot anions from pairing. So fast a quench leaves more disorder than a real glass has, and the composition may really crystallise or unmix.", "cell": "Number 2 of 6. One cell's values scatter about the glass's.", "atoms_in_the_cell": {"B": 10, "O": 65, "Si": 25}, "structure": {"method": "A learned potential's quench, last relaxed in r²SCAN+rVV10 by our DFT code.", "cubic_cell_side_angstrom": 11.224, "positions_angstrom": {"B": [[5.45, 5.66, 7.25], [5.22, 6.46, 4.98], [2.54, 0.02, 1.44], [2.03, 0.02, 10.04], [8.31, 10.71, 9.13], [3.7, 5.32, 3.43], [11.1, 3.87, 3.25], [5.82, 3.25, 1.0], [11.05, 4.59, 0.87], [2.47, 6.6, 1.69]], "O": [[8.97, 7.71, 2.8], [7.13, 10.45, 8.36], [11.17, 4.4, 4.49], [4.7, 6.2, 6.23], [2.91, 5.45, 2.31], [9.83, 5.02, 0.44], [7.18, 3.4, 0.77], [8.25, 3.18, 3.15], [2.37, 1.66, 7.17], [7.47, 5.65, 2.39], [7.56, 7.56, 0.59], [6.73, 5.2, 7.09], [4.89, 5.51, 8.46], [2.41, 10.12, 9.32], [0.27, 8.29, 2.75], [1.68, 6.57, 0.56], [9.93, 9.54, 4.41], [4.51, 2.95, 6.32], [7.28, 9.94, 4.55], [5.04, 1.8, 4.02], [2.8, 7.83, 2.17], [3.33, 0.84, 2.22], [0.82, 4.2, 11.22], [7.63, 5.45, 10.27], [4.07, 2.51, 8.91], [1.83, 10.25, 2.05], [3.0, 9.25, 6.86], [0.1, 4.68, 2.19], [5.35, 6.83, 10.63], [8.89, 0.59, 3.6], [4.86, 8.88, 4.94], [4.43, 6.38, 3.87], [0.62, 3.37, 8.33], [9.07, 3.09, 10.15], [8.92, 0.0, 6.17], [6.4, 3.96, 4.83], [8.6, 2.13, 7.72], [9.85, 5.17, 8.94], [10.72, 2.56, 3.05], [2.19, 8.93, 4.41], [8.34, 8.21, 6.69], [9.51, 2.4, 5.35], [10.56, 6.98, 4.79], [8.83, 5.11, 5.44], [1.09, 5.81, 9.19], [1.27, 1.0, 9.44], [5.35, 0.46, 9.97], [4.89, 0.56, 7.39], [3.49, 11.11, 4.84], [3.25, 7.56, 9.06], [11.18, 5.45, 6.8], [4.92, 2.68, 0.18], [11.02, 1.16, 7.23], [6.59, 6.52, 4.86], [8.47, 0.61, 9.83], [5.6, 3.78, 2.27], [3.74, 4.13, 4.12], [5.28, 10.57, 3.0], [7.29, 7.81, 9.19], [4.87, 9.44, 8.64], [2.44, 0.22, 0.1], [6.38, 8.18, 2.79], [9.13, 9.65, 9.01], [6.64, 2.57, 9.32], [3.3, 5.21, 10.38]], "Si": [[0.08, 4.91, 8.3], [3.3, 9.07, 8.46], [4.92, 3.23, 4.77], [8.74, 10.58, 4.69], [8.12, 8.67, 8.12], [1.01, 1.81, 8.06], [9.06, 4.7, 10.26], [1.77, 8.86, 2.85], [7.25, 5.19, 5.56], [8.18, 2.12, 9.27], [4.17, 6.34, 9.62], [4.25, 0.49, 3.52], [9.33, 2.14, 3.76], [5.53, 10.87, 8.58], [7.25, 4.08, 2.29], [1.72, 5.42, 10.63], [10.41, 5.51, 5.39], [3.94, 1.92, 7.4], [5.23, 2.09, 9.94], [5.98, 9.36, 3.82], [10.22, 8.12, 3.72], [6.96, 6.91, 10.48], [9.55, 1.42, 6.62], [7.57, 7.27, 2.18], [3.39, 9.54, 5.31]]}}, "density": {"method": "The volume that VASP's r²SCAN+rVV10 gave after the learned potential's quench.", "known_error": "It was 4% from the measured density (root mean square) in 45 oxide glasses and dense films.", "g_per_cm3": 2.17}, "thermal_conductivity": {"method": "Calculated by the harmonic theory of Allen and Feldman, in r²SCAN+rVV10 without spin, by our plane-wave PAW DFT code. That relaxed the cell's atoms again at its volume, to 0.003 eV/Å, and found its force constants by perturbation theory, at 500 eV and Γ. They were interpolated to 4×4×4 wavevectors, with the long-ranged forces of the Born charges. A mode's diffusivity sums its couplings to the others by the heat flux, and we gave that sum's delta function a Gaussian's standard deviation of 1.6 meV, which is four spacings of the lower half of the modes. The modes have Bose–Einstein statistics, and the structure is frozen at every temperature. Anharmonicity, the long free paths of sound waves, any electrons' heat and a film's interfaces are left out.", "known_error": "It usually reads low, and it failed its check on films. For about 55 bulk oxide glasses at room temperature, it gave a median 0.8 of the measured value, and 0.65 to 1.1 for eight in ten. About a quarter of those were measured as diffusivities, which we multiplied by our own heat capacities. For 19 oxide and nitride films the median was 0.8 too, but that range was 0.5 to 1.6, and it predicted the changes between one laboratory's films no better than assuming none. In–Zn and In–Ga–Zn oxides read 0.45 to 0.75, and no oxide of Hf or Zr could be checked. Other temperatures are nearly unchecked, and the cold values can be much lower still, as Si₃N₄'s was at 100 K.", "at_300_k_w_per_m_k": 0.851, "along_x_y_and_z_at_300_k_w_per_m_k": [0.791, 0.845, 0.919], "by_temperature_w_per_m_k": {"100 K": 0.426, "150 K": 0.587, "200 K": 0.702, "250 K": 0.787, "300 K": 0.851, "400 K": 0.943, "500 K": 1.0, "600 K": 1.04}}, "dielectric_response": {"method": "Perturbation theory in r²SCAN+rVV10 by our DFT code, on a shifted 2×2×2 mesh, with the ions' part from the harmonic modes at Γ. One soft mode can dominate that part in a cell.", "known_error": "These weren't themselves checked against measurements. In 356 oxide cells both constants were a median 2% above those of a method in VASP, whose static constant erred by about 25% against measured oxides. That one was 1.6 to 1.8 times too high for five of nine films with much La or Zr, and only 0.4 to 0.6 of the four highest measured constants, those of Nb₂O₅, SrTa₂O₆, LaLuO₃ and a bismuth borate.", "electronic_dielectric_constant": 2.17, "static_dielectric_constant": 3.88, "mean_born_charges_e": {"B": 2.2, "O": -1.58, "Si": 3.23}}, "run_times": ["r²SCAN+rVV10 relaxation, perturbation theory with a field and Allen–Feldman sums in our DFT code (100 atoms): 361 s on 16 vCPUs (AMD EPYC)."]}